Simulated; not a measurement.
{"formula": "LaY3Bi4", "space_group": "Cmmm", "property": "plasma frequency and Fermi velocity", "method": {"name": "r²SCAN+rVV10", "program": "The DFT code and BoltzTraP2 26.3.1", "known_error": "In our tests on 28 metals, its plasma frequencies missed the measured ones by 13% in the median and were mostly too high, most of all in the magnets Fe and FeSn, at 1.7 and 2.6 times the measured."}, "notes": ["The sums over the Fermi surface are at 300 K, without spin–orbit coupling. The plasma frequency is Drude's, unscreened. All electrons are taken to have one mean free path λ, which isn't calculated. Correlations that make electrons heavier are left out."], "caution": "Some of these results are doubtful; see the notes after them.", "structure": {"cell": {"a": 9.017, "b": 12.757, "c": 4.514}, "sites": [["La", "2a", 0, 0, 0], ["Y", "2b", 0.5, 0, 0], ["Y", "4f", 0.25, 0.25, 0.5], ["Bi", "4h", 0.2586, 0, 0.5], ["Bi", "4i", 0, 0.2544, 0]], "relaxed_in": "r²SCAN+rVV10", "starting_structure": "a calculated one from the Alexandria database"}, "values": {"plasma_frequency_eV": 1.74, "rms_fermi_velocity_1e5_m_per_s": 5.86, "resistivity_times_mean_free_path_1e-16_ohm_m2": 98.0, "lowest_plasma_frequency_eV": 1.69, "highest_plasma_frequency_eV": 1.85, "resistivity_times_mean_free_path_along_best_axis_1e-16_ohm_m2": 88.2, "resistivity_times_mean_free_path_along_worst_axis_1e-16_ohm_m2": 104}, "ground_state": {"method": "r²SCAN+rVV10", "program": "dft", "energy_above_hull_meV_per_atom": 11, "magnetic_order": "none"}, "notes_on_the_results": {"notes": ["The plasma frequency is 1.85 eV along b, 1.69 along c and 1.69 along a, with a root mean square of 1.74. On their own k-mesh, these sums have 0.11 states per eV and atom at the Fermi level.", "The resistivity times λ is 88.2 × 10⁻¹⁶ Ω m² along b, 104 along a and 104 along c, with a harmonic mean of 98.0.", "A check of the slopes at some points suggests that the interpolation makes the plasma frequency about 6% too low.", "The remaining notes are on the crystal's structure and ground state.", "Spin–orbit coupling takes the ground state's density of states at the Fermi level from 0.11 to 0.15 per eV per atom."]}, "run_times": {"this_property": ["r²SCAN+rVV10 single point with band energies, 20 runs (8 atoms, 180 k-points): from 9 s (bands at 54 k-points) to 73 s (bands at 2,155 k-points) on 16 vCPUs (AMD EPYC), summing to 14 min.", "BoltzTraP2, band interpolation and Boltzmann transport, 5 runs (8 atoms, 5 bands): from 3 s (54 irreducible k-points) to 26 s (2,321 irreducible k-points) on 4 vCPUs (AMD EPYC), summing to 43 s.", "BoltzTraP2, band interpolation and Boltzmann transport, 2 runs (8 atoms, 5 bands): 2.6 min (6,465 irreducible k-points) and 12 min (13,718 irreducible k-points) on 32 vCPUs.", "Together these used 12 vCPU-hours."]}}